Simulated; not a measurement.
{"formula": "Nb2AlC", "space_group": "P6_3/mmc", "property": "core-level shift in X-ray photoemission", "of": {"line": "Nb 3d", "reference": "niobium, in space group 229"}, "method": {"name": "r²SCAN without spin–orbit coupling, with a core electron lifted to the Fermi level on one atom in a supercell of 72 atoms, and the valence electrons relaxed (ΔSCF). Our own script subtracts the reference crystal's result", "program": "VASP 6.6.1", "known_error": "In our tests on 43 lines of metals it missed the measured shifts by 0.3 eV on average, and Pd's and Pt's in intermetallics were about 0.6 too high."}, "notes": ["A positive shift is a higher binding energy than the reference's. The initial-state part is from the level's depth in the ground state, and the screening part is positive where the hole is screened less well than in the reference. Satellites, vibrations and surfaces are left out.", "The level's depth is from the crystal's own cell, and the screening part from two runs of the supercell with the same settings, with the hole and without. There the hole's atom is a species of its own, and the others may have softer PAW files.", "The reference was calculated at its measured structure."], "structure": {"cell": {"a": 3.104, "c": 13.954}, "sites": [["Nb", "4f", "1/3", "2/3", 0.5894], ["Al", "2c", "1/3", "2/3", 0.25], ["C", "2a", 0, 0, 0]], "relaxed_in": "r²SCAN", "starting_structure": "a calculated one from the Materials Project"}, "values": {"binding_energy_from_the_fermi_level_eV": 203.37, "binding_energy_shift_eV": 1.07, "initial_state_part_eV": 1.0, "screening_part_eV": 0.08, "counted_from": "the Fermi level", "reference_counted_from": "the Fermi level"}, "ground_state": {"method": "r²SCAN", "program": "our DFT code", "energy_above_hull_meV_per_atom": 1, "magnetic_order": "none"}, "run_times": {"this_property": ["VASP, r²SCAN ground state with its core levels, 2 runs: 19 s (1 atom, 23×23×23 k-mesh) and 77 s (8 atoms, 1,024 k-points) on 16 vCPUs (AMD EPYC).", "VASP, r²SCAN ΔSCF core-level binding energy from a ground state and a core-hole run, 2 runs: 7.2 min (27 atoms, 4×4×4 k-mesh) and 21 min (72 atoms, 48 k-points) on 16 vCPUs (AMD EPYC).", "Together these used 8.0 vCPU-hours.", "Its runs, timed or not, include those on its reference."]}}